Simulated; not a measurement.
{"formula": "BaPdP2", "space_group": "Amm2", "property": "plasma frequency and Fermi velocity", "method": {"name": "r²SCAN+rVV10", "program": "The DFT code and BoltzTraP2 26.3.1", "known_error": "In our tests on 28 metals, its plasma frequencies missed the measured ones by 13% in the median and were mostly too high, most of all in the magnets Fe and FeSn, at 1.7 and 2.6 times the measured."}, "notes": ["BoltzTraP2 interpolated the bands from 833 irreducible k-points. The sums over the Fermi surface are at 300 K, without spin–orbit coupling. The plasma frequency is Drude's, unscreened. All electrons are taken to have one mean free path λ, which isn't calculated. Correlations that make electrons heavier are left out."], "structure": {"cell": {"a": 4.673, "b": 5.562, "c": 7.535}, "sites": [["Ba", "2a", 0, 0, 0], ["Pd", "2b", 0.5, 0, 0.4266], ["P", "4e", 0.5, 0.1916, 0.7147]], "relaxed_in": "r²SCAN+rVV10", "starting_structure": "a calculated one from the Alexandria database"}, "values": {"plasma_frequency_eV": 3.32, "rms_fermi_velocity_1e5_m_per_s": 4.53, "resistivity_times_mean_free_path_1e-16_ohm_m2": 22.0, "lowest_plasma_frequency_eV": 1.74, "highest_plasma_frequency_eV": 3.9, "resistivity_times_mean_free_path_along_best_axis_1e-16_ohm_m2": 16.3, "resistivity_times_mean_free_path_along_worst_axis_1e-16_ohm_m2": 57.3}, "ground_state": {"method": "r²SCAN+rVV10", "program": "dft", "energy_above_hull_meV_per_atom": 113, "magnetic_order": "none"}, "notes_on_the_results": {"notes": ["The plasma frequency is 3.90 eV along b, 3.85 along c and 1.74 along a, with a root mean square of 3.32. On their own k-mesh, these sums have 0.50 states per eV and atom at the Fermi level.", "The resistivity times λ is 16.3 × 10⁻¹⁶ Ω m² along b, 17.4 along c and 57.3 along a, with a harmonic mean of 22.0.", "The remaining notes are on the crystal's structure and ground state.", "The crystal lies 113 meV per atom above another structure of this formula, one from our own calculations in space group Cmcm."]}, "run_times": {"this_property": ["r²SCAN+rVV10 single point with band energies (4 atoms, 504 k-points, bands at 138 k-points): 28 s on 4 vCPUs (Intel Xeon).", "r²SCAN+rVV10 single point with band energies, 4 runs (4 atoms, 504 k-points): from 8 s (bands at 340 k-points) to 22 s (bands at 320 k-points) on 16 vCPUs (Intel Xeon), summing to 63 s.", "BoltzTraP2, band interpolation and Boltzmann transport, 3 runs (4 atoms, 2 bands): from 4 s (138 irreducible k-points) to 6 s (833 irreducible k-points) on 4 vCPUs (AMD EPYC), summing to 15 s.", "Together these used 20 vCPU-minutes."]}}